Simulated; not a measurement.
{"formula": "FeAl3", "space_group": "Cmcm", "property": "orbital make-up of the electronic states", "method": {"name": "r²SCAN, with Löwdin's projections of the states", "program": "our DFT code", "known_error": "In our tests on 61 crystals, our DFT code and VASP agreed within 0.05 eV on a centre and 1 point on a share nine times in ten, but another choice of orbitals often changes a share by 10 to 60% of itself, and typically moves a centre by 0.1 eV, or by 0.3 for an early metal's d and 0.7 for a metal's p."}, "notes": ["Our DFT code projects the states on free atoms' orbitals, made orthogonal by Löwdin's method, and our own script averages over energy, so counts and shares are approximate.", "A shell's centre is the mean energy of the middle 80% of its filled states, over all its element's atoms, and its marks are the means around their 10% and 90% points. Its count includes its share of the bonds, so a formally empty shell has one too.", "Energies are from the Fermi level, and states are counted down to −12 eV, or −17 for Al 3p. A shell may have gaps between its marks, so its centre is a mean and needn't be a level. Weight in a distant band can pull a mark far out, and the centre too.", "Densities of states are of both spins, and are converged to about 5%, except beside narrow peaks and in dips. Those at the Fermi level are averaged over about 0.1 eV, so beside a steep edge they take in its tail.", "The rest of the states lies in shells that aren't named, such as most elements' outer s, or in no orbital, as between the atoms. Most metals' empty p shells aren't projected on, so their neighbours' counts and shares take in part of that weight.", "The remaining notes are on the crystal's structure and ground state.", "r²SCAN puts the magnetic metals Cr, Fe and Co too low in energy beside many of their compounds, so one that has been made can seem unstable, most of all where that element is among its competing phases.", "r²SCAN can give a metal moments that are too large, or that the real one lacks, and can choose the wrong order."], "caution": "The crystal's structure or ground state is in some doubt; see the notes after the results.", "values": {"filled_shells": {"Fe 3d": {"electrons_per_atom": 7.1, "centre_eV": -1.95, "lower_mark_eV": -3.7, "upper_mark_eV": -0.8}, "Al 3p": {"electrons_per_atom": 2.2, "centre_eV": -4.16, "lower_mark_eV": -8.5, "upper_mark_eV": -1.1}}, "states_at_the_fermi_level_per_eV_per_atom": 0.23, "mean_states_per_eV_per_atom_in_ranges_from_the_fermi_level": {"−1.5 to 0 eV": 0.65, "−0.3 to 0 eV": 0.21, "0 to 0.3 eV": 0.24, "0 to 1.5 eV": 0.37}, "shares_at_the_fermi_level_percent": {"Fe 3d": 43, "Al 3p": 41, "the rest": 16}, "states_at_the_fermi_level_per_eV_per_atom_of_its_element": {"Fe 3d": 0.39, "Al 3p": 0.12}}, "structure": {"cell": {"a": 3.007, "b": 9.192, "c": 8.14}, "sites": [["Fe", "4c", 0, 0.2432, 0.25], ["Al", "4c", 0, 0.9581, 0.25], ["Al", "8f", 0, 0.3592, 0.543]], "relaxed_in": "r²SCAN", "starting_structure": "a calculated one from the Alexandria database"}, "ground_state": {"method": "r²SCAN", "program": "our DFT code", "energy_above_hull_meV_per_atom": 58, "magnetic_order": "antiferromagnetic"}, "notes_on_the_results": {"notes": ["Within 1.5 eV of the Fermi level the density of states, per eV and atom and averaged over about 0.1 eV, is highest (1.33) at −0.95 eV. It stays above half of that from −2.78 to −0.78 eV, which reaches beyond those 1.5 eV. Within 1.5 eV of the Fermi level it is lowest (0.21) at −0.20 eV.", "The remaining notes are on the crystal's structure and ground state.", "Another structure of this formula, one built by analogy with a form of FeGa₃, in space group P4_2/mnm, lies 39 meV per atom below the crystal."]}, "run_times": {"this_property": ["Our DFT code, r²SCAN single point with density of states (32 atoms, 120 k-points, 616-point k-mesh for the density of states, spin-polarised): 2.6 min on 16 vCPUs (AMD EPYC)."]}}